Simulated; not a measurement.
{"molecule": "Ru(dmae)", "what": "The cross section and rate for the ionisation of (2-dimethylaminoethoxo)ruthenium by electrons, with its polarisability, in the gas", "formula": "C4H10NORu", "ligands": {"dmae": "2-dimethylaminoethoxo"}, "about": "Each species is calculated as one molecule in vacuum, in its lowest form found. Molecules are chosen to fill series, and some have never been made.", "series": ["The ions of M(dmae), in the gas", "The ions of RuX, in the gas"], "method": {"structure": "The lowest form found of the neutral, a doublet, from starts that the learned potential OrbMol-v2 proposed. It was relaxed in ωB97X-D3(BJ), in PySCF.", "cross_section": "The binary-encounter-Bethe (BEB) model of Kim and Rudd (Phys. Rev. A 50, 3954), a formula with no fitted constant, on the binding and kinetic energies of Hartree–Fock orbitals from PySCF 2.15.1. Those are in def2-TZVP. The highest level is moved to ωB97M-V's vertical ionisation energy, as is any that lies above that, and the others keep Hartree–Fock's energies, which are often too deep. The rates depend strongly on those levels, so they're rougher than the peak. It's the total over all the ions that a collision gives, but leaves out excitation followed by autoionisation. Orbitals of like energies are listed together. Atoms beyond Ne have that basis uncontracted, and SBKJC core potentials, after Huo and Kim (Chem. Phys. Lett. 319, 576). Ionisation from those cores is left out.", "on_G₀W₀'s_levels": "The same sum, on ωB97X-D3(BJ)'s orbitals in that basis, with their binding energies from PySCF's G₀W₀ (density-fitted, by analytic continuation), and with no level moved. Each estimates a band of the photoelectron spectrum, without spin–orbit coupling, though beyond about 20 eV a real band often breaks up into satellites. Levels that DFT puts deeper than 40 eV only keep DFT's energies, and are marked so. A level's make-up is Löwdin's, in the free atoms' orbitals. Each spin has levels of its own, which only roughly stand for the ion's multiplets.", "dipole_and_polarisability": "ωB97M-V without its VV10 term, in PySCF, with all electrons in x2c-TZVPPall and diffuse functions. The polarisability is the electronic part alone, from the dipole in small static fields."}, "checks_against_measurements": ["On 1 measured peak cross section of a transition metal's compound, BEB on Hartree–Fock's levels is off by 0.30 Å² (2.0%), but that is too few to judge. BEB on G₀W₀'s levels is off by 9.7%.", "The rates, and the cross sections away from the peak, aren't checked.", "On 23 measured first photoelectron bands of transition metals' compounds (mostly closed shells), G₀W₀ is off by a mean of 0.25 eV (2.6%) and at most 0.7 eV, which passes the limit of 5% that was set beforehand. Their deeper levels aren't checked.", "On 16 measured polarisabilities (of hydrides, halides, three metallocenes and OsO4), ωB97M-V is off by a mean of 0.31 Å³ (3.6%), which passes the limit of 6% that was set beforehand, as do its trends. It had no case like this one, so this counts as unchecked."], "doubts": ["Some of these results are doubtful; see the notes after them."], "vertical_ionisation_energy_eV": {"ωB97M-V": 5.75, "PBE0-D3(BJ)": 5.62, "r²SCAN-D4": 5.67, "B2GP-PLYP-D3(BJ)": 5.68, "CCSD(T)": 5.76}, "Hartree–Fock_orbitals_[binding_eV,kinetic_eV,electrons]": [[7.2, 67.9, 1, "moved to the ionisation energy"], [7.6, 65.1, 1], [8.0, 67.8, 1], [8.3, 63.4, 2], [8.6, 66.1, 1], [8.8, 67.9, 1], [10.2, 52.2, 1], [10.4, 56.2, 1], [10.9, 53.1, 1], [11.2, 52.7, 1], [12.0, 45.6, 2], [13.6, 39.9, 3], [13.7, 41.6, 1], [14.2, 46.0, 2], [14.5, 32.5, 2], [15.4, 30.3, 3], [15.6, 31.6, 1], [16.2, 31.8, 2], [17.3, 33.0, 2], [18.2, 29.0, 4], [21.3, 39.3, 2], [23.5, 40.6, 2], [26.4, 36.7, 2], [26.8, 41.2, 2], [33.3, 64.6, 2], [34.3, 49.9, 2], [55.8, 59.8, 2], [57.5, 59.5, 3], [58.6, 59.2, 1], [84.3, 36.9, 2], [306.2, 436.0, 8], [424.4, 601.9, 2], [556.3, 794.4, 2]], "BEB_cross_section_Å²": {"8 eV": 0.338, "10 eV": 1.24, "12 eV": 2.42, "15 eV": 4.51, "20 eV": 8.69, "30 eV": 14.9, "50 eV": 20.2, "70 eV": 21.4, "100 eV": 21.1, "200 eV": 17.1, "500 eV": 10.2, "1000 eV": 6.23}, "its_peak": {"eV": 77, "Å²": 21.5}, "BEB_rate_coefficient_for_Maxwellian_electrons_m³_per_s": {"kT = 2 eV": {"value": 1.5e-15, "with_the_methods'_highest_and_lowest_ionisation_energies": [1.5e-15, 1.6e-15]}, "kT = 3 eV": {"value": 7.8e-15, "with_the_methods'_highest_and_lowest_ionisation_energies": [7.8e-15, 8e-15]}, "kT = 5 eV": {"value": 3.7e-14, "with_the_methods'_highest_and_lowest_ionisation_energies": [3.7e-14, 3.7e-14]}, "kT = 10 eV": {"value": 1.6e-13, "with_the_methods'_highest_and_lowest_ionisation_energies": [1.6e-13, 1.6e-13]}}, "on_G₀W₀'s_levels": {"G₀W₀_levels_[binding_eV,kinetic_eV,electrons,make-up]": [[5.5, 57.5, 1, "75% Ru 4d"], [5.9, 57.6, 1, "77% Ru 4d"], [6.0, 64.1, 1, "97% Ru 4d"], [6.5, 66.2, 2, "92% Ru 4d"], [6.6, 67.1, 1, "70% Ru 4d, 23% O 2p"], [6.9, 67.6, 1, "89% Ru 4d"], [9.0, 53.8, 1, "69% O 2p"], [9.7, 56.3, 3, "51% O 2p, 20% Ru 4d"], [10.9, 46.6, 2, "46% N 2p"], [12.8, 36.8, 2, "48% C 2p, 32% H 1s"], [13.0, 42.7, 2, "42% C 2p, 20% H 1s"], [13.5, 44.3, 2, "44% C 2p, 30% O 2p"], [13.6, 36.4, 2, "49% C 2p, 31% H 1s"], [14.5, 31.2, 4, "57% C 2p, 30% H 1s"], [15.1, 32.8, 2, "52% C 2p, 24% H 1s"], [16.1, 34.4, 2, "48% C 2p, 21% H 1s"], [16.8, 29.6, 4, "50% C 2p, 21% H 1s"], [19.2, 40.7, 2, "28% H 1s, 25% C 2p"], [21.0, 41.9, 2, "29% H 1s, 29% C 2s"], [23.5, 37.9, 2, "47% C 2s, 30% H 1s"], [23.6, 42.8, 2, "45% C 2s, 20% H 1s"], [28.6, 65.9, 2, "50% O 2s"], [29.4, 49.9, 2, "34% N 2s, 26% C 2s"], [49.7, 60.1, 2, "100% Ru 4p", "DFT's"], [50.8, 60.0, 4, "99% Ru 4p", "DFT's"], [73.8, 37.3, 2, "99% Ru 4s", "DFT's"], [280.4, 435.5, 8, "99% C 1s", "DFT's"], [393.6, 601.5, 2, "100% N 1s", "DFT's"], [521.2, 793.9, 2, "100% O 1s", "DFT's"]], "BEB_cross_section_Å²": {"8 eV": 1.57, "10 eV": 3.27, "12 eV": 5.1, "15 eV": 7.95, "20 eV": 13.1, "30 eV": 20.0, "50 eV": 25.4, "70 eV": 26.5, "100 eV": 25.6, "200 eV": 20.3, "500 eV": 12.0, "1000 eV": 7.25}, "its_peak": {"eV": 70, "Å²": 26.5}, "BEB_rate_coefficient_for_Maxwellian_electrons_m³_per_s": {"kT = 2 eV": 3.9e-15, "kT = 3 eV": 1.6e-14, "kT = 5 eV": 6.2e-14, "kT = 10 eV": 2.3e-13}, "agreement": "Its first level, at 5.51 eV, is 4% below ωB97M-V's vertical ionisation energy without its spin–orbit shift. Its peak is 23% above that on Hartree–Fock's levels, and its rate at kT = 3 eV is 106% above theirs."}, "in_ωB97M-V": {"dipole_moment_D": 4.38, "mean_polarisability_Å³": 16.6}, "atoms_in_ωB97X-D3(BJ)_Å": "Ru 0.000 0.000 0.000; O -1.016 1.334 0.901; C -0.800 2.624 0.399; C -0.435 2.547 -1.079; N 0.629 1.520 -1.279; C 1.940 2.045 -0.853; C 0.698 1.140 -2.698; H -1.715 3.238 0.503; H -0.002 3.146 0.967; H -0.105 3.521 -1.490; H -1.314 2.204 -1.641; H 2.226 2.922 -1.466; H 1.898 2.333 0.204; H 2.699 1.260 -0.968; H 1.469 0.366 -2.827; H 0.957 2.011 -3.330; H -0.271 0.734 -3.012", "notes_on_the_results": {"doubts": ["Hartree–Fock settled in another electronic state than DFT's, so the sum on its levels is rougher than usual.", "The quartet of Ru(dmae) lies too close to its doublet to be sure of its spin.", "In the reference determinant of CCSD(T), Ru(dmae) is a mixture of spins (⟨S²⟩ is 0.94, against 0.75 for a pure doublet), which makes CCSD(T) and B2GP-PLYP-D3(BJ) less sure."]}, "run_times": ["ωB97X-D3(BJ) relaxations of a neutral species, with its vibrations, and its single points in four functionals and with spin–orbit coupling, and its ions at that structure, its Hartree–Fock orbitals and its dipole in small fields, in PySCF (17 atoms): 2,709 s on 8 vCPUs (AMD EPYC).", "ωB97X-D3(BJ) single points of a neutral and its cation, with the neutral's Hartree–Fock orbitals and G0W0 levels, in PySCF (17 atoms): 190 s on 8 vCPUs (AMD EPYC)."]}